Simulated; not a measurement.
{"formula": "SrCu", "space_group": "R-3m", "property": "relaxed structure and formation energy", "method": {"name": "r²SCAN+rVV10", "program": "dft", "known_error": "On layered crystals in our tests, it missed measured formation enthalpies by 0.08 eV per atom and volumes by 1.9% on average. Its competing phases and elements may have used any of our builds. Put on one zero, their energies agreed within 0.13 meV per atom in nine of ten, but about one magnetic run in fifty ended in another state."}, "notes": ["A learned potential took the relaxation's first steps, and DFT finished it. No distortion of lower symmetry was looked for, except any that an order of spins or orbitals brings, so the crystal may be unstable against one.", "The hull is built from a list of measured and predicted phases of these elements, in the same method. Most of those were relaxed by a learned potential and then loosely by DFT, which in a few left the potential's cell as it was.", "In our tests the cohesive energies of 22 transition metals missed by 0.4 eV per atom on average, and a compound carries its elements' errors in proportion.", "The states at the Fermi level are averaged over about 0.1 eV."], "caution": "Some of these results are doubtful; see the notes after them.", "values": {"formation_energy_eV_per_atom": -0.05, "energy_above_hull_meV_per_atom": 0, "cohesive_energy_eV_per_atom": 3.09, "band_gap_eV": 0.0, "states_at_fermi_level_per_eV_per_atom": 0.47, "unenhanced_sommerfeld_coefficient_mJ_per_K2_per_mol_of_atoms": 1.11, "density_g_per_cm3": 4.1, "volume_Å3_per_atom": 30.62, "magnetic_order": "none", "dimensions_of_bonding": 2, "is_polar": false, "nearest_neighbours_Å": {"Cu–Cu": 2.47, "Sr–Cu": 3.17}, "neighbours": {"Sr": "6 Cu at 3.17 Å", "Cu": "3 Cu at 2.47 Å and 6 Sr at 3.17 Å"}, "shortest_distances_of_other_pairs_Å": {"Sr–Sr": 3.98}, "lowest_mixture_of_other_formulas": [{"formula": "Sr2Cu", "space_group": "Pnma", "share_of_atoms": 0.6, "formation_energy_eV_per_atom": -0.018, "structure_is_by_analogy": true}, {"formula": "SrCu3", "space_group": "R-3m", "share_of_atoms": 0.4, "formation_energy_eV_per_atom": -0.037, "structure_is_from": "OQMD"}], "energy_above_that_mixture_meV_per_atom": -25}, "structure": {"cell": {"a": 4.274, "c": 23.223}, "sites": [["Sr", "6c", 0, 0, 0.0857], ["Cu", "6c", 0, 0, 0.3331]], "relaxed_in": "r²SCAN+rVV10", "before_relaxation": {"source": "a calculated one from the Alexandria database", "space_group": "R-3m", "cell": {"a": 4.325, "c": 23.319}, "sites": [["Sr", "6c", 0, 0, 0.0863], ["Cu", "6c", 0, 0, 0.3331]]}}, "notes_on_the_results": {"notes": ["The strongest bonds, judged by their lengths, form layers, and the shortest contact between those is Sr–Sr at 4.50 Å.", "The formation energy is relative to fcc Sr (ferromagnetic in r²SCAN+rVV10, unlike the real metal; the moments lower that metal by about 8 meV per Sr atom) and fcc Cu.", "Another structure of this formula, one from the Materials Project in space group P6_3/mmc, is level with the crystal, and has nearly the same volume.", "No lower state came from starting with parallel or opposed spins. The relaxation ended with a net 0.06 μB in its cell of 4 atoms, which counts as only a trace, so the final run had no spin.", "The Sr–Sr contact of 4.50 Å isn't counted as a bond, but is at most 5% longer than the bonds in Sr metal, so the crystal's bonding may well be three-dimensional after all."]}, "run_times": {"relaxation_and_ground_state": ["The learned potential PET-MAD, first guess at the structure, which DFT may not use (4 atoms): 16 s on 4 vCPUs (AMD EPYC).", "r²SCAN+rVV10 single point, 8 runs: from 7 s (4 atoms, 256 k-points, light settings) to 25 s (8 atoms, 128 k-points, spin-polarised, light settings) on 4 vCPUs (AMD EPYC), summing to 2.0 min.", "r²SCAN+rVV10 single point, 2 runs (8 atoms, 128 k-points, spin-polarised, light settings): 10 to 17 s each on 16 vCPUs (AMD EPYC).", "r²SCAN+rVV10 relaxation, 2 runs (4 atoms): 17 s (2,048 k-points, 5 steps) and 23 s (392 k-points, spin-polarised, 6 steps) on 16 vCPUs (AMD EPYC).", "r²SCAN+rVV10 single point with band energies (4 atoms, 400 k-points, bands at 229 k-points): 14 s on 4 vCPUs (AMD EPYC).", "Together these used 28 vCPU-minutes."]}}